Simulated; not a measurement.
{"title": "The residual resistivity of WC (WC type) with Cu on sites of W, 2.9 for each 100 of all its sites, which is 6% of its W sites", "composition, at.%": {"W": 47.1, "C": 50.0, "Cu": 2.9}, "the perfect crystal": "WC (WC type), P-6m2 (187)", "series": ["The residual resistivity of WC (WC type) with Cu on sites of W", "The residual resistivity of WC (WC type) with defects, about 3 for each 100 of all the crystal's sites", "The residual resistivity of carbides with Cu on sites of the other element, about 3 for each 100 of all the crystal's sites"], "method": "The Kubo–Greenwood formula, summed by our own script on the levels and velocities of plane-wave PAW DFT in VASP 6.6.1, in r²SCAN, PBEsol and LDA, all on structures that PBEsol relaxed at 520 eV on 2×2×2 k-points. Each method has one self-consistent run on each cell, on 8 other inequivalent k-points, at 400 eV, with a Gaussian smearing of 0.1 eV and the PBE PAW datasets C, Cu and W. The runs have no spin, and no moments were tried. A periodic cell conducts perfectly by itself, so each one's conductivity, as a mean over directions, was summed with an added scattering rate η of 0.1 to 0.5 eV (a Lorentzian's half width), and fitted to 1/(ρ + aη) + cη. The result is the cells' mean ρ, and the extrapolation is our own. The atoms are at rest, so it leaves out phonons, as well as grain boundaries, surfaces, spin–orbit coupling and localisation beyond the cell.", "structures found by": "Three supercells of different shapes each had 102 W and 102 C sites. In each, 6 random W atoms were replaced by Cu. Each cell was shaken and relaxed on the learned potential PET-MAD, and PBEsol then relaxed its atoms and its cell. The disorder is frozen in, and wasn't annealed. We didn't calculate whether the crystal would hold so much, or would hold it in this form, so a real film may instead have other defects, clusters or a second phase.", "our tests": "We compared about 680 of our results with about 3 defects for each 100 sites, in PBEsol, with the dilute limit by another method and program, which they needn't match exactly. In hosts with ample carriers, about 530 defects with no spin gave a median of 0.99 times that limit, with four fifths between 0.78 and 1.22 times, and all between 0.3 and 2.5. Another 70 weak scatterers, whose limit is under 5 µΩ·cm, gave 0.8 to 2.3 times, and 34 that were run with spin 0.2 to 1.9. In semimetals and other hosts with few carriers, 46 gave 0.1 to 3.3 times. That leaves out the cases that we call unresolved and ten whose guests lay in another place, and no larger amount was compared. The functionals share these errors, so their spread is no bound on them.", "lab check": "This method narrowly passed its lab check on crystals. r²SCAN (or PBEsol, for three with moments) was off by a factor of 1.32 on average, where our limit for passing is 1.35, against the measured residual resistivities of 21 crystals with 2 to 26% of vacancies or solutes. It gave 0.6 to 1.3 times the measured value, but 3.5 times for one nitride whose perfect crystal is unstable. It put in the right order all ten pairs that differ only in amount, and whose measured values differ by over 20%. None had interstitials or exchanged atoms, and none was of NiAl, TiN, Ru, Mo, Rh or Ir.", "results": {"r²SCAN": {"the residual resistivity, in µΩ·cm": 281, "the same from each cell alone, µΩ·cm": [310, 217, 317], "the same from η of 0.2 to 0.6 eV, µΩ·cm": 308, "the same for the perfect crystal, which should give zero, µΩ·cm": 1.4, "states at the Fermi level, per eV and atom": 0.2, "the perfect crystal's states there": 0.12}, "PBEsol": {"the residual resistivity, in µΩ·cm": 264, "the same from each cell alone, µΩ·cm": [302, 204, 285], "the same from η of 0.2 to 0.6 eV, µΩ·cm": 289, "the same for the perfect crystal, which should give zero, µΩ·cm": 1.1, "states at the Fermi level, per eV and atom": 0.22, "the perfect crystal's states there": 0.15}, "LDA": {"the residual resistivity, in µΩ·cm": 256, "the same from each cell alone, µΩ·cm": [296, 196, 277], "the same from η of 0.2 to 0.6 eV, µΩ·cm": 280, "the same for the perfect crystal, which should give zero, µΩ·cm": 0.9, "states at the Fermi level, per eV and atom": 0.22, "the perfect crystal's states there": 0.16}}, "the methods' range, as % of their mean": 9, "the resistivity over the number of defects for each 100 of all the sites, µΩ·cm": {"r²SCAN": 96, "PBEsol": 90, "LDA": 87}, "each element's rough share of the states at the Fermi level within the atoms' spheres, in r²SCAN, %": {"W": 76, "C": 17, "Cu": 6}, "the relaxed cells, in PBEsol": {"density, g/cm³": 15.3, "the perfect crystal's density, g/cm³": 15.8, "swelling over the perfect crystal with as many sites, % by volume (unsure by 0.5 points or more)": -0.3, "the largest principal strain of any cell against the perfect crystal, at equal volumes, % (unsure by up to 2 points)": 0.3, "rms move of the atoms from their sites, Å": 0.04, "shortest and typical distance from an atom of the first element to the nearest of the second, Å": {"Cu–Cu": [4.02, 5.17], "Cu–W": [2.74, 2.75], "Cu–C": [2.12, 2.22], "W–W": [2.8, 2.82], "W–C": [2.11, 2.14], "C–C": [2.65, 2.78]}}, "the first cell": {"vectors, Å": [[8.703, -0.006, -8.447], [5.797, 10.049, 5.633], [7.253, -7.537, 8.442]], "atoms, Å": [["C", 15.88, -5.89, 1.46], ["C", 14.59, -3.42, -1.34], ["C", 4.35, -0.75, 4.17], ["C", 10.23, -5.91, 6.98], ["C", 2.97, 1.63, 1.44], ["C", 11.6, 1.68, -4.23], ["C", 8.71, -3.36, 4.25], ["C", 8.7, -3.26, 6.98], ["C", 17.41, -3.29, 1.43], ["C", 7.25, -0.84, 1.4], ["C", 7.25, -0.84, 4.23], ["C", 7.24, -0.84, 7.03], ["C", 12.97, -5.9, 4.15], ["C", 5.74, 1.64, -1.37], ["C", 5.81, 1.68, 1.38], ["C", 5.81, 1.68, 4.23], ["C", 14.5, 1.67, -1.42], ["C", 4.35, 4.18, 1.41], ["C", 4.35, 4.19, 4.22], ["C", 18.78, -0.88, 4.26], ["C", 11.61, -3.27, 1.42], ["C", 11.6, -3.36, 4.2], ["C", 11.6, -3.36, 7.02], ["C", 10.15, -0.84, -1.43], ["C", 10.15, -0.83, 1.41], ["C", 10.15, -0.84, 4.22], ["C", 10.16, -0.83, 7.05], ["C", 10.09, -0.88, 9.8], ["C", 8.79, 1.64, -4.29], ["C", 8.77, 1.64, -1.38], ["C", 8.69, 1.68, 1.39], ["C", 8.7, 1.68, 4.22], ["C", 8.7, 1.68, 7.04], ["C", 17.41, 1.66, 1.41], ["C", 7.25, 4.28, -1.37], ["C", 7.25, 4.17, 1.39], ["C", 7.25, 4.18, 4.22], ["C", 7.24, 4.2, 7.06], ["C", 13.13, -0.89, 9.81], ["C", 5.87, 6.65, 4.27], ["C", 14.5, 6.69, -1.4], ["C", 14.5, -3.37, 1.39], ["C", 14.5, -3.28, 4.2], ["C", 13.05, -0.78, -1.38], ["C", 13.05, -0.85, 1.39], ["C", 13.04, -0.85, 4.22], ["C", 13.04, -0.84, 7.05], ["C", 11.6, 1.68, -1.42], ["C", 11.61, 1.67, 1.41], ["C", 11.6, 1.67, 4.22], ["C", 11.6, 1.66, 7.05], ["C", 11.6, 1.74, 9.82], ["C", 20.31, 1.74, 4.28], ["C", 10.15, 4.17, -4.23], ["C", 10.15, 4.18, -1.42], ["C", 10.15, 4.19, 1.42], ["C", 10.15, 4.19, 4.22], ["C", 10.15, 4.19, 7.04], ["C", 10.15, 4.19, 9.89], ["C", 15.95, -0.84, 7.03], ["C", 8.7, 6.7, 1.41], ["C", 8.71, 6.7, 4.23], ["C", 8.71, 6.7, 7.06], ["C", 17.33, 6.65, 1.4], ["C", 7.25, 9.2, 4.23], ["C", 1.45, -0.84, 1.4], ["C", 15.94, -0.84, 1.42], ["C", 15.95, -0.84, 4.22], ["C", 14.5, 1.67, 1.42], ["C", 14.5, 1.67, 4.22], ["C", 14.5, 1.67, 7.03], ["C", 14.5, 1.67, 9.86], ["C", 13.06, 4.19, -1.39], ["C", 12.97, 4.13, 1.37], ["C", 12.98, 4.14, 4.27], ["C", 13.05, 4.19, 7.03], ["C", 13.07, 4.18, 9.88], ["C", 7.21, -5.89, 6.99], ["C", 11.61, 6.7, -1.43], ["C", 11.61, 6.69, 1.41], ["C", 11.6, 6.7, 4.22], ["C", 5.79, -3.35, 1.44], ["C", 5.86, -3.39, 4.18], ["C", 10.15, 9.2, 1.41], ["C", 4.35, -0.86, -1.41], ["C", 4.35, -0.85, 1.42], ["C", 17.4, 1.67, 4.22], ["C", 17.4, 1.67, 7.03], ["C", 16.02, 4.14, 1.38], ["C", 15.94, 4.15, 4.2], ["C", 15.87, 4.15, 7.06], ["C", 10.15, -5.86, 4.22], ["C", 14.49, 6.76, 1.37], ["C", 8.71, -3.27, -1.35], ["C", 8.7, -3.36, 1.38], ["C", 13.05, 9.2, -1.44], ["C", 7.25, -0.84, -4.22], ["C", 7.25, -0.84, -1.43], ["C", 18.92, 4.15, 4.17], ["C", 13.12, -5.89, 1.46], ["C", 11.57, -3.33, -1.41], ["C", 10.15, -0.85, -4.2], ["Cu", 8.71, -5.02, 8.45], ["Cu", 11.59, -5.02, -0.02], ["Cu", 7.26, 2.53, -2.83], ["Cu", 13.02, -2.5, -2.8], ["Cu", 11.61, -0.01, 11.26], ["Cu", 14.48, 4.97, 2.82], ["W", 15.96, -7.52, 0.0], ["W", 5.81, -5.02, 5.64], ["W", 4.35, -2.51, 2.88], ["W", 8.71, 10.04, 2.82], ["W", 2.9, 0.01, 0.0], ["W", 2.91, 0.0, 2.82], ["W", 8.71, -5.03, 2.81], ["W", 8.72, -5.03, 5.68], ["W", 7.25, -2.51, 0.0], ["W", 7.25, -2.52, 2.82], ["W", 7.24, -2.52, 5.63], ["W", 18.84, 2.5, 8.44], ["W", 5.8, 0.01, -2.82], ["W", 5.8, -0.01, 0.0], ["W", 5.81, 0.01, 2.81], ["W", 5.78, 0.0, 5.63], ["W", 4.33, 2.49, -0.01], ["W", 4.36, 2.52, 2.81], ["W", 10.15, -2.48, 11.25], ["W", 11.59, -5.03, 2.75], ["W", 11.63, -5.04, 5.61], ["W", 10.13, -2.52, -2.81], ["W", 10.15, -2.48, -0.01], ["W", 10.15, -2.51, 2.8], ["W", 10.15, -2.51, 5.63], ["W", 10.12, -2.52, 8.44], ["W", 8.7, -0.01, -5.64], ["W", 8.71, 0.02, -2.83], ["W", 8.7, 0.01, -0.01], ["W", 8.7, 0.0, 2.81], ["W", 8.7, 0.01, 5.63], ["W", 8.7, 0.0, 8.45], ["W", 7.25, 2.51, -0.07], ["W", 7.25, 2.52, 2.8], ["W", 7.25, 2.51, 5.63], ["W", 13.05, -2.51, 8.44], ["W", 5.81, 5.04, 2.82], ["W", 5.8, 5.02, 5.64], ["W", 14.52, -5.07, 0.01], ["W", 14.5, -5.03, 2.86], ["W", 13.04, -2.54, -0.05], ["W", 13.05, -2.51, 2.8], ["W", 13.07, -2.52, 5.62], ["W", 11.62, -0.01, -2.82], ["W", 11.61, 0.0, 0.0], ["W", 11.6, 0.0, 2.81], ["W", 11.6, 0.0, 5.64], ["W", 11.6, -0.01, 8.5], ["W", 10.16, 2.51, -5.69], ["W", 10.14, 2.5, -2.83], ["W", 10.15, 2.51, -0.01], ["W", 10.15, 2.51, 2.81], ["W", 10.14, 2.51, 5.64], ["W", 10.16, 2.51, 8.45], ["W", 15.93, -2.52, 5.62], ["W", 8.7, 5.02, 0.0], ["W", 8.7, 5.02, 2.82], ["W", 8.71, 5.02, 5.64], ["W", 8.7, 5.02, 8.48], ["W", 7.24, 7.51, 2.82], ["W", 7.26, 7.53, 5.64], ["W", 15.96, -2.52, 0.0], ["W", 15.95, -2.51, 2.81], ["W", 14.5, -0.02, -0.01], ["W", 14.5, 0.0, 2.81], ["W", 14.5, -0.01, 5.63], ["W", 14.5, 0.0, 8.44], ["W", 13.05, 2.51, -2.82], ["W", 13.05, 2.51, 0.0], ["W", 13.05, 2.52, 2.82], ["W", 13.04, 2.5, 5.64], ["W", 13.05, 2.51, 8.45], ["W", 13.03, 2.5, 11.27], ["W", 11.6, 5.02, -2.82], ["W", 11.6, 5.02, 0.0], ["W", 11.62, 5.01, 2.82], ["W", 11.6, 5.02, 5.64], ["W", 11.61, 5.02, 8.46], ["W", 10.15, 7.53, 0.0], ["W", 10.15, 7.53, 2.82], ["W", 10.15, 7.54, 5.65], ["W", 17.42, -0.01, 2.81], ["W", 17.4, -0.01, 5.62], ["W", 15.95, 2.5, 0.0], ["W", 15.96, 2.51, 2.82], ["W", 15.94, 2.52, 5.63], ["W", 15.94, 2.51, 8.44], ["W", 14.5, 5.01, 0.06], ["W", 14.51, 5.02, 5.58], ["W", 13.05, 7.54, -2.87], ["W", 13.05, 7.53, -0.01], ["W", 13.07, 7.53, 2.82], ["W", 18.87, 2.49, 2.82], ["W", 18.85, 2.53, 5.63], ["W", 17.39, 5.03, 2.88], ["W", 15.95, 7.53, 0.01]]}, "run_times": ["relaxations with the learned potential PET-MAD, and not DFT, 4 runs (204 atoms): 20 to 31 s each on 4 vCPUs (Intel Xeon).", "PBEsol relaxation, in VASP, 4 runs (204 atoms): 679 to 2,959 s each on 32 vCPUs (AMD EPYC).", "r²SCAN single point with optical matrix elements, in VASP, 6 runs (204 atoms): 1,204 to 2,531 s each on 32 vCPUs (AMD EPYC, Intel Xeon).", "PBEsol single point with optical matrix elements, in VASP, 6 runs (204 atoms): 882 to 1,945 s each on 32 vCPUs (AMD EPYC, Intel Xeon).", "LDA single point with optical matrix elements, in VASP, 6 runs (204 atoms): 912 to 2,714 s each on 32 vCPUs (AMD EPYC, Intel Xeon)."]}